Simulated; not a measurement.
{"film": "Rh", "face": "Rh(111)", "precursor": "RhF6", "co_reactants": ["Si2H6"], "about": "A calculated cycle of thermal atomic layer deposition (ALD), in growth on one face of the film itself, so it says nothing of nucleation on another material. Its values are calculated, and use a measurement only where they say so. The precursor and the process may never have been tried, and volatility wasn't calculated. * marks an adsorbed species, (g) a gas and (s) a solid. Formulas show which atoms are joined, and no multiple bonds.", "caveat": "In rev-vdW-DF2's tests of this slab with Cl, CO and an adatom, a finer k-mesh than the energies' moved an energy of adsorption by up to 0.01 eV (0.6%), a wider cell (where the site was the same) by 0.04 eV (2.1%), and more held layers by 0.06 eV (3.0%), where the percentages are of those energies' mean size. The clean slab has no moment in rev-vdW-DF2, but r²SCAN+rVV10 has a magnetic state that is 3 meV an atom lower, which isn't used.", "series": ["Thermal ALD on Rh(111) with Si2H6, in which the metal's precursor changes", "Thermal ALD on Rh(111) from RhF6, in which the co-reactant changes", "Thermal ALD from RhF6 and Si2H6, in which the film or its face changes"], "conditions": "RhF6 at 10 Pa for 2 s, then Si2H6 at 100 Pa for 10 s, each followed by 5 s in vacuum.", "method": {"slab": "The slab was cut from the crystal at rev-vdW-DF2's lattice (a = 3.811 Å), and is 6.6 Å thick, with its lowest 50% of atoms held.", "dft": "Plane-wave PAW DFT in our DFT code. Each adsorbed fragment and each step was calculated alone on a slab about 11 to 14 Å wide. Learned potentials proposed poses and paths, and rev-vdW-DF2 gave the structures and the adsorbates' harmonic vibrations. r²SCAN+rVV10, optB88-vdW and RPBE are single points on those. optB88-vdW is close kin to rev-vdW-DF2, so their agreement shows little. RPBE has no dispersion, and can leave a molecule unbound on those structures, which acts as a false barrier to its landing, so its kinetics means little for bulky precursors. r²SCAN+rVV10 would make this slab a magnet, so for states with a moment it ran without spin, and rev-vdW-DF2's change with spin was added. ", "network": "The steps were listed by rule: the loss of each ligand, the scissions of small fragments, chosen transfers of H and of ligands, and the ways to volatile products. A step outside that list may be faster. A metal complex or silane that any of our cycles doses is taken only in the pose in which it lands, even where a step makes it on the face. Some have a form that is lower by 0.2 to about 2 eV, so such a step can be far too slow.", "rates": "Harmonic transition-state theory, on the adsorbates' own modes less a saddle's lowest, with those under 50 cm⁻¹ raised to that, and ideal gases with their full entropy. There's no tunnelling, and equivalent paths count once. Diffusion and a molecule's landing in its adsorbed state are assumed to have no barrier. An atom joins or leaves a solid, with no barrier, as a bare adatom. On a flat face a lone one usually lies well above the solid, so the last ligand may leave more easily at a real step or island. A metal atom can also do so with one of the face's O, as at a kink, and in a further run with one halogen. Either can give etching, which may or may not be real. Where DFT's layers of a compound film's own elements, or of Al or Zn, gather into islands, atoms also pass straight between those and the solids, which can speed etching as well as growth, though a step's values are a lone adatom's. Other atoms first have to leave theirs.", "simulation": "Our own mean-field rate equations, with 15 sites a nm² and nothing fitted to measurements, ran from the clean face for up to 100 cycles. Residues can go on building up for thousands, so even a growth that isn't marked as still changing may later fall, or stop. By-products never return, one with a metal, Si or B but no C or H leaves no faster than its vapour pressure in that functional allows (where it isn't also a reactant, and the calculated solids and 100 Pa of O2 can make it up; RPBE's is often many powers of ten above the others', and can give false etching), and the face keeps its structure. In a cycle, residues stay on top and block the face, and a solid that their chemical potentials favour is only noted. The precursor was also run by itself, on the steps that all its cycles on this face share, and once more with its metal's carbides, nitrides, oxides and phosphides free to grow and one atomic layer of the film within reach. Any carbon of its own can also become graphite, with no barrier, in a third such run, and in no other. In those three its own O, and its N except on a nitride, are crowded as its other fragments are. No other solid has a surface of its own, so the model can miss the growth of an oxide that ends a real window. The cycles ended sooner only where they repeated exactly, or were very slow to integrate. Any others are marked as still changing if their deposit varied by over 5% plus 0.005 atoms a nm² in the last 30, unless they swing. A swing's mean can depend on the time steps. Si or B that nothing takes up stays adsorbed, so its dose limits itself by assumption. Bare foreign adatoms that are under 1e-20 a site name no solid, unless the face also holds islands of them, or bare carbon chains.", "crowding": "A fragment's binding weakens as in DFT's layers of it, or of one with the same two or more atoms other than H, and steeply beyond the densest, which a small cell can make too sharp for a large ligand. Any other, and NH3, is raised by the layer's spreading pressure times its van der Waals footprint, and if it's volatile by at most its binding. Any attraction in DFT's layers is left out, unless single atoms gather into islands. A gas with a calculated vapour pressure counts as volatile above 1e-4 Pa, a sharp switch that can itself start or stop the growth. Only this cycle's own layers lend their curves, so another cycle on this face may crowd the same fragment differently. A molecule that may lie on top of the layer takes almost no room, so one that evaporates slowly can pile up past a layer. A metal complex's saddle is raised as its reactants are, and any other by the mean of its two sides. There are no hydrogen bonds between unlike species, so NH3 and H2O are hindered too much. In 5678 of our rev-vdW-DF2 calculations of a fragment or a saddle in a layer of another, made after this rule was chosen, the mean rise was 0.52 eV, and 0.80 eV by this rule, whose mean error was 0.50 eV (77% of the rises' mean size). 40% of those layers were of O, CO, Cl or F, and 75% on pure metals. A full layer can jam, since a step's products need their whole size in it, which can give a false lack of growth. Growth can be very sensitive to those sizes: making one residue 7% smaller cut one cycle's a hundredfold, and giving fragments that differ only in H their own sizes, in place of one, moved some onsets by over 200 K, in several functionals alike. The model also assumes that H crowds only H, that bare metal atoms crowd only each other, that a co-reactant's own O, N, halogen, Si, B, Al or Zn species crowd only each other (but for O beside a halide or oxide precursor), and that all the rest crowd each other. In DFT's layers those groups do crowd each other. The assumption stands in for a real layer's defects and for reactions on top of it, so the groups' amounts can add up to more than a real face holds. One further run has a single group."}, "checks_against_measurements": ["This model missed our pass mark against published processes (70% of each outcome right, and temperatures within 50 K, better than guessing their median and 75% in order). So did an earlier version, whose cases guided its changes. It ran at its own doses, on flat faces, and is fitted to no case, but wasn't built blind to any. Growth counted, self-limited or not, at any temperature that the paper tried, unless one foreign solid stayed favoured. The figures are rev-vdW-DF2's. Its new cases are too few for a pass. Of 6 processes that grew the metal, it grew it in 3, but all of those are just old cases with one more dose. In 6 that grew an oxide or a nitride, it grew no metal, but nothing else either. For 7 precursors, its temperatures of decomposition were a mean 219 K from the published ones (42% of the absolute temperature; +162 K with its sign), or 120 K (23%; +40 K) if their carbon can become graphite, against 85 K for guessing their median. Many of the published ones are only upper bounds, and one is disputed. On the old cases, which are no test of the changes, it grew the metal in 19 of the 24 that did (RPBE in 4, and rev-vdW-DF2 in 2 if every adsorbate crowds every other), and wrongly in 3 of the 11 that didn't. It was off by 78 K (16%; +58 K) in 18 lowest reported temperatures of growth, against 47 K for guessing, and by 267 K (50%; +255 K) in 8 of decomposition, or 126 K (24%; +37 K) with graphite, against 86 K. Temperatures outside 50 to 650 °C count as those ends, and without graphite 9 of the 15 precursors didn't decompose below 650 °C. Most of the processes that grew the metal burn the ligands of Ru, Rh or Ir, and none confirms the model's growth from a chloride, or of a silicide or an aluminide.", "Against the tabulated enthalpies of 26 whole reactions of 12 precursors (halides, carbonyls and RuO₄), for each molecule of precursor, the mean absolute error was 1.57 eV (47% of the mean size) in rev-vdW-DF2, 1.59 (47%) in r²SCAN+rVV10, 1.94 (57%) in optB88-vdW and 1.76 (52%) in RPBE. Every one was too far uphill in every method, so the methods' spread doesn't show this error. VASP repeated three of them in all but RPBE, and was a further 0.05 to 0.36 eV uphill (2% to 13% of the error). In rev-vdW-DF2, 93 differences between them of over 0.3 eV (5.1 on average) were 15% off, and 95% had the right sign. So rev-vdW-DF2 missed our pass mark (0.5 eV and 15%). For 3 that burn two precursors' ligands, the mean absolute error was 5.53 eV (8.9% of the mean size) in rev-vdW-DF2, 4.46 (7.1%) in r²SCAN+rVV10, 5.67 (9.1%) in optB88-vdW and 4.88 (7.8%) in RPBE. So rev-vdW-DF2 missed our pass mark (the same).", "Against 15 barriers of small molecules on Ru, Rh, Ir and NiAl, derived from measurements (three are those of functionals that match molecular beams, one of them RPBE), the mean absolute error was 0.41 eV (46% of the mean size) in rev-vdW-DF2, 0.50 (55%) in r²SCAN+rVV10, 0.35 (39%) in optB88-vdW and 0.16 (18%) in RPBE. On average rev-vdW-DF2 put the 7 from the gas 0.56 eV (77%) too low, the 5 splittings on the surface 0.29 eV (31%) too low and the 3 recombinations 0.28 eV (22%) too high. In rev-vdW-DF2, 29 differences between them of over 0.2 eV (0.87 on average) were 58% off, and 86% had the right sign. So rev-vdW-DF2 missed our pass mark (0.2 eV and 25%, with differences under 50% off and 85% right in sign). RPBE met it. Trends between faces are barely tested. No measured case had a halogen, a precursor or a large ligand, or was on Mo or a silicide.", "Against 9 binding energies of H, O and small molecules on Ru, Rh and Ir, derived from measurements, the mean absolute error was 0.33 eV (29% of the mean size) in rev-vdW-DF2, 0.49 (43%) in r²SCAN+rVV10, 0.33 (29%) in optB88-vdW and 0.29 (25%) in RPBE. In rev-vdW-DF2, all of them were too strong. RPBE's error is mostly that of NH₃ and two alkanes, which it binds too weakly or not at all. In rev-vdW-DF2, 7 differences between them of over 0.2 eV (0.61 on average) were 25% off, and 100% had the right sign. So rev-vdW-DF2 missed our pass mark (0.2 eV and 25%, with differences under 50% off and 85% right in sign). Trends between faces are barely tested. No measured case had a halogen, a precursor or a large ligand, or was on Mo or a compound."], "this_network": {"fragments": 30, "steps": {"with a saddle": 23, "with no saddle on their lowest proposed path": 4, "with an estimated top": 2, "dropped, since a fragment of theirs falls apart by itself": 10, "left out for want of a value": 1}, "layers": 5, "left_out": ["RhF6* + H* → RhF5* + HF*"]}, "how_steps_are_given": "Each functional's list is the reaction energy and the barrier (electronic, in eV), and log10 of the rate constant per second at 200, 300 and 400 °C. All are for the bare face, and count from reactants that lie apart, so crowding changes them. A rate is the constant times each reactant's coverage, and a landing's is for one site at its dose's pressure. The bonds and the prefactor are rev-vdW-DF2's, and the prefactor goes with the electronic barrier at 300 °C. The lists of fastest steps rank only scissions, chosen transfers and desorption, and not additions or most other reverse steps, which may be faster.", "cycle": {"simulation": "rev-vdW-DF2's at 250 °C", "outcome": "self-limited growth", "its last cycle's balance for each Rh atom, to two figures, without traces but with side reactions, which an endless supply of gas can make huge": "1.8 RhF6(g) + 1.2 Si2H6(g) → Rh(s) + 0.77 RhF4(g) + 1.2 SiF4(g) + 1.1 SiF2(g) + 3.2 H2(g) + 0.51 HF(g)", "doubt": "For its gases to leave at 250 °C, the model's crowding has to weaken their binding: SiF2's by at least 1.0 eV and RhF4's by at least 2.0 eV. On a real face they may stay, or react in another way.", "route": "One closed route along that cycle's net flows, for one unit of Rh. Others run beside it, so its net reaction needn't be the balance.", "net": {"reaction": "RhF6(g) + 3/4 Si2H6(g) → Rh(s) + 3/2 SiF4(g) + 9/4 H2(g)", "electronic energy, and free energy at 200, 300 and 400 °C with each gas at 1 bar, in eV": {"rev-vdW-DF2": [-15.1, -16.14, -16.34, -16.54], "r²SCAN+rVV10": [-15.7, -16.73, -16.94, -17.14], "optB88-vdW": [-15.07, -16.11, -16.31, -16.51], "RPBE": [-14.39, -15.42, -15.63, -15.83]}, "agreement": "The functionals agree on the sign at 300 °C, where they differ by up to 1.31 eV, or 8% of its mean size.", "by_other_methods": {"about": "Enthalpy at 298 K, partly from measurement. The gases and the solid's free atoms are in each method, in Gaussians, with rev-vdW-DF2's vibrations. The atoms condense by their elements' measured enthalpies of sublimation (CRC Handbook, 2000), and a compound forms from its elements in rev-vdW-DF2. It has no spin–orbit coupling, whose lowering of a heavy atom would put deposition further downhill. No rate or simulation uses it. Against the tabulated enthalpies of 12 reductions of gaseous halides and oxides by H₂, the mean absolute error was 0.46 eV (20% of the mean size) in ωB97M-V, 0.55 (23%) in ωB97M(2) and 0.35 (15%) in CCSD(T). So ωB97M-V missed our pass mark (0.5 eV and 15%). On the 26 reactions by which the slabs' methods were checked, the mean absolute error was 0.72 eV (21% of the mean size) in ωB97M-V, 0.85 (25%) in ωB97M(2) and 0.32 (9.4%) in CCSD(T). On the 3 that burn ligands, the mean absolute error was 1.68 eV (2.7% of the mean size) in ωB97M-V, 1.68 (2.7%) in ωB97M(2) and 0.32 (2.1%) in CCSD(T) (on the 1 that gave a value). No scored case had Rh or Ir.", "enthalpy_at_25_°C_eV": {"CCSD(T)": -19.08, "ωB97M-V": -18.75, "ωB97M(2)": -17.9}}}, "doses": [{"dose": "RhF6", "sum": "RhF6(g) + 3/2 Si* → Rh(s) + 3/2 SiF4(g)", "steps": [{"step": "RhF6(g) → RhF6*", "rev-vdW-DF2": [-4.08, 0.0, 3.7, 3.7, 3.7], "r²SCAN+rVV10": [-4.72, 0.0, 3.7, 3.7, 3.7], "optB88-vdW": [-4.31, 0.0, 3.7, 3.7, 3.7], "RPBE": [-3.06, 0.0, 3.7, 3.7, 3.7]}, {"step": "RhF6* → RhF5* + F*", "rev-vdW-DF2": [-1.2, 0.32, 9.7, 10.2, 10.6], "r²SCAN+rVV10": [-1.62, 0.07, 12.3, 12.4, 12.4], "optB88-vdW": [-1.16, 0.3, 9.9, 10.4, 10.8], "RPBE": [-0.67, 0.77, 4.9, 6.2, 7.2], "bonds_at_the_saddle": "Rh–F 2.43 Å", "log10_prefactor": 13.0}, {"step": "RhF5* → RhF4* + F*", "rev-vdW-DF2": [-0.68, 0.43, 9.1, 9.8, 10.4], "r²SCAN+rVV10": [-0.82, 0.48, 8.5, 9.4, 10.0], "optB88-vdW": [-0.74, 0.42, 9.2, 10.0, 10.5], "RPBE": [-0.53, 0.44, 9.0, 9.8, 10.4], "bonds_at_the_saddle": "Rh–F 2.49 Å", "log10_prefactor": 13.7}, {"step": "RhF4* → RhF3* + F*", "rev-vdW-DF2": [0.14, 0.63, 6.8, 7.9, 8.7], "r²SCAN+rVV10": [0.33, 0.85, 4.5, 6.0, 7.1], "optB88-vdW": [0.23, 0.69, 6.1, 7.4, 8.3], "RPBE": [0.0, 0.45, 8.6, 9.5, 10.1], "bonds_at_the_saddle": "Rh–F 2.50 Å", "log10_prefactor": 13.5}, {"step": "RhF3* → RhF2* + F*", "rev-vdW-DF2": [-0.05, 0.5, 7.3, 8.3, 8.9], "r²SCAN+rVV10": [-0.18, 0.47, 7.7, 8.5, 9.1], "optB88-vdW": [-0.08, 0.46, 7.8, 8.6, 9.2], "RPBE": [0.1, 0.57, 6.6, 7.6, 8.4], "bonds_at_the_saddle": "Rh–F 1.99 Å", "log10_prefactor": 12.6}, {"step": "RhF2* → RhF* + F*", "note": "Its lowest proposed path had no saddle. Any further barrier is the height of a pose on that path over the lowest one.", "rev-vdW-DF2": [0.21, 0.4, 9.6, 10.4, 10.9], "r²SCAN+rVV10": [0.34, 0.61, 7.4, 8.5, 9.3], "optB88-vdW": [0.28, 0.46, 9.0, 9.9, 10.4], "RPBE": [0.1, 0.21, 11.7, 12.0, 12.3], "log10_prefactor": 13.9}, {"step": "RhF* → Rh* + F*", "rev-vdW-DF2": [0.64, 0.75, 4.7, 6.1, 7.0], "r²SCAN+rVV10": [0.53, 0.7, 5.2, 6.5, 7.4], "optB88-vdW": [0.6, 0.69, 5.3, 6.6, 7.5], "RPBE": [0.81, 0.83, 3.8, 5.3, 6.4], "bonds_at_the_saddle": "Rh–F 3.62 Å", "log10_prefactor": 12.7}, {"step": "Si* + F* → SiF*", "times": "3/2", "rev-vdW-DF2": [-1.77, 0.16, 11.1, 11.4, 11.6], "r²SCAN+rVV10": [-1.74, 0.34, 9.2, 9.8, 10.3], "optB88-vdW": [-1.76, 0.15, 11.2, 11.5, 11.7], "RPBE": [-1.98, 0.1, 11.7, 11.9, 12.0], "bonds_at_the_saddle": "F–Si 2.54 Å", "log10_prefactor": 12.8}, {"step": "SiF* + F* → SiF2*", "times": "3/2", "rev-vdW-DF2": [-1.06, 0.19, 10.7, 11.0, 11.3], "r²SCAN+rVV10": [-0.97, 0.31, 9.3, 9.9, 10.3], "optB88-vdW": [-1.1, 0.17, 10.9, 11.2, 11.4], "RPBE": [-1.21, 0.13, 11.2, 11.5, 11.7], "bonds_at_the_saddle": "F–Si 2.60 Å", "log10_prefactor": 12.7}, {"step": "SiF2* + F* → SiF3*", "times": "3/2", "rev-vdW-DF2": [-1.01, 0.32, 9.1, 9.6, 10.1], "r²SCAN+rVV10": [-0.95, 0.38, 8.5, 9.2, 9.7], "optB88-vdW": [-1.07, 0.31, 9.2, 9.7, 10.1], "RPBE": [-1.19, 0.3, 9.3, 9.8, 10.2], "bonds_at_the_saddle": "F–Si 2.49 Å", "log10_prefactor": 12.5}, {"step": "SiF3* + F* → SiF4*", "times": "3/2", "note": "Its top is the highest of several saddles.", "rev-vdW-DF2": [-0.53, 0.3, 9.0, 9.6, 10.0], "r²SCAN+rVV10": [-0.37, 0.32, 8.8, 9.4, 9.8], "optB88-vdW": [-0.56, 0.31, 9.0, 9.5, 9.9], "RPBE": [-0.89, 0.42, 7.7, 8.5, 9.1], "bonds_at_the_saddle": "F–Si 2.34 Å", "log10_prefactor": 12.2}, {"step": "SiF4* → SiF4(g)", "times": "3/2", "rev-vdW-DF2": [0.22, 0.22, 13.0, 13.1, 13.1], "r²SCAN+rVV10": [0.35, 0.35, 11.6, 12.1, 12.3], "optB88-vdW": [0.31, 0.31, 12.0, 12.4, 12.6], "RPBE": [-0.13, 0.0, 13.0, 13.1, 13.1], "log10_prefactor": 15.0}, {"step": "Rh* → Rh(s)", "reaction_energy_eV": {"rev-vdW-DF2": -1.55, "r²SCAN+rVV10": -1.62, "optB88-vdW": -1.47, "RPBE": -1.36}}]}, {"dose": "Si2H6", "sum": "3/4 Si2H6(g) → 9/4 H2(g) + 3/2 Si*", "steps": [{"step": "Si2H6(g) → 2 SiH* + 4 H*", "times": "3/4", "note": "No minimum was found for Si2H6*, whose pieces stand for it.", "rev-vdW-DF2": [-5.88, 0.0, 5.0, 5.0, 4.9], "r²SCAN+rVV10": [-6.68, 0.0, 5.0, 5.0, 4.9], "optB88-vdW": [-5.43, 0.0, 5.0, 5.0, 4.9], "RPBE": [-4.41, 0.0, 5.0, 5.0, 4.9]}, {"step": "SiH* → Si* + H*", "times": "3/2", "rev-vdW-DF2": [-0.16, 0.56, 7.4, 8.4, 9.1], "r²SCAN+rVV10": [-0.17, 0.59, 7.1, 8.2, 8.9], "optB88-vdW": [-0.1, 0.58, 7.2, 8.2, 9.0], "RPBE": [-0.03, 0.62, 6.8, 7.9, 8.7], "bonds_at_the_saddle": "Si–H 1.55 Å", "log10_prefactor": 13.3}, {"step": "2 H* → H2*, with no saddle by assumption", "times": "9/4", "note": "Many starts of H2* fell apart as they relaxed on the learned potential PET-MAD, so the simulation lets it split and rejoin with no saddle, beside any path that has one. DFT didn't test that.", "reaction_energy_eV": {"rev-vdW-DF2": 0.57, "r²SCAN+rVV10": 0.62, "optB88-vdW": 0.53, "RPBE": 0.53}}, {"step": "H2* → H2(g)", "times": "9/4", "rev-vdW-DF2": [0.47, 0.47, 9.4, 10.2, 10.7], "r²SCAN+rVV10": [0.65, 0.65, 7.4, 8.6, 9.3], "optB88-vdW": [0.39, 0.39, 10.3, 10.9, 11.3], "RPBE": [0.22, 0.22, 12.0, 12.3, 12.6], "log10_prefactor": 14.3}]}]}, "competing_reactions": {"fastest_steps_of_each_reactant_and_ligand": {"RhF6*": [{"step": "RhF6* + Si* → RhF5* + SiF*", "rev-vdW-DF2": [-2.97, 0.0, 13.0, 12.9, 12.8], "r²SCAN+rVV10": [-3.36, 0.0, 12.6, 12.6, 12.6], "optB88-vdW": [-2.92, 0.0, 13.0, 13.1, 13.0], "RPBE": [-2.65, 0.11, 11.3, 11.5, 11.6], "bonds_at_the_saddle": "Rh–F 1.93 Å, F–Si 2.71 Å", "log10_prefactor": 12.9}, {"step": "RhF6* → RhF5* + F*", "values": "as above"}, {"step": "RhF6* → RhF6(g)", "rev-vdW-DF2": [4.08, 4.08, -26.9, -19.5, -14.4], "r²SCAN+rVV10": [4.72, 4.72, -33.8, -25.2, -19.2], "optB88-vdW": [4.31, 4.31, -29.3, -21.5, -16.0], "RPBE": [3.06, 3.06, -16.1, -10.6, -6.7], "log10_prefactor": 16.3}]}, "the_precursor_alone": {"about": "One dose and purge of the precursor on the clean face at 400 °C, in rev-vdW-DF2's simulation.", "gases_given_off_less_taken_up_per_nm2": {"RhF6(g)": -11, "RhF5(g)": 5.4, "RhF4(g)": 4.5, "F2(g)": 2.7, "F(g)": 0.16}, "left_on_each_nm2": {"F*": 14}, "doubt": "For its gases to leave at 400 °C, the model's crowding has to weaken their binding: RhF5's by at least 2.1 eV, RhF4's by at least 1.4 eV and F2's by at least 3.0 eV. On a real face they may stay, or react in another way.", "one_of_its_routes": "RhF6(g) → RhF5(g) + F*", "steps": [{"step": "RhF6(g) → RhF6*", "values": "as above"}, {"step": "RhF6* → RhF5* + F*", "values": "as above"}, {"step": "RhF5* → RhF5(g)", "rev-vdW-DF2": [4.71, 4.71, -31.2, -22.6, -16.6], "r²SCAN+rVV10": [5.53, 5.53, -40.0, -29.8, -22.8], "optB88-vdW": [4.84, 4.84, -32.6, -23.8, -17.6], "RPBE": [3.22, 3.22, -15.3, -9.5, -5.4], "log10_prefactor": 18.8}]}, "by_thermodynamics": {"about": "Each reactant's most favourable overall reaction by itself or with the film, whatever its rate, among the calculated solids and this network's gases, by rev-vdW-DF2's free energy at 300 °C.", "RhF6": {"reaction": "Rh(s) + RhF6(g) → 2 RhF3(s)", "electronic energy, and free energy at 200, 300 and 400 °C with each gas at 1 bar, in eV": {"rev-vdW-DF2": [-3.86, -2.72, -2.49, -2.27], "r²SCAN+rVV10": [-5.12, -3.97, -3.75, -3.53], "optB88-vdW": [-4.48, -3.33, -3.11, -2.88], "RPBE": [-2.43, -1.28, -1.06, -0.84]}, "agreement": "The functionals agree on the sign at 300 °C, where they differ by up to 2.69 eV, or 103% of its mean size."}, "Si2H6": {"reaction": "4 Rh(s) + Si2H6(g) → 2 Rh2Si(s) + 3 H2(g)", "electronic energy, and free energy at 200, 300 and 400 °C with each gas at 1 bar, in eV": {"rev-vdW-DF2": [-4.72, -5.75, -5.93, -6.13], "r²SCAN+rVV10": [-5.0, -6.02, -6.21, -6.4], "optB88-vdW": [-4.33, -5.35, -5.54, -5.74], "RPBE": [-4.35, -5.38, -5.56, -5.76]}, "agreement": "The functionals agree on the sign at 300 °C, where they differ by up to 0.67 eV, or 12% of its mean size."}}, "decomposition_in_the_gas": {"method": "Single points in Gaussian bases in our DFT code, on PBE0-D3(BJ) structures, for the single steps that a search with the learned potential OrbMol-v2 found likeliest. Saddles have transition-state theory's rates, and bonds that break without one a ceiling, from rejoining at every collision. The rates are for 10 Pa of the vapour in 100 Pa of N2, and are forward ones alone, so less is lost where the products rejoin. Surfaces, chains and routes of several steps aren't counted, and can be far faster. Against 5 measured rates of silanes' and aluminium alkyls' eliminations at high pressure, the rates were off by a mean factor of 18.1 in ωB97M-V, 19.8 in PBE0-D3(BJ) and 86.0 in r²SCAN-D4. As free-energy barriers, in ωB97M-V, 8 differences between them of over 0.2 eV (0.68 on average) were 29% off, and 100% had the right sign. So ωB97M-V missed our pass mark (tenfold, with differences under 50% off and 85% right in sign). No transition metal's rate was checked, nor the slowing at low pressure. These rates aren't in the simulation.", "RhF6": {"fastest_at_400_°C": "RhF6 → RhF5 + F", "doubts": ["The total lacks RhF6 → RhF4 + F2, which has no rate but may be faster."], "log10 of a ceiling on the calculated channels' forward rate per second at 200, 300 and 400 °C": {"ωB97M-V": [-1.2, 1.2, 2.8], "PBE0-D3(BJ)": [-3.8, -0.8, 1.2], "r²SCAN-D4": [-11.2, -6.3, -3.1], "ωB97M(2)": [-4.0, -0.9, 1.1], "CCSD(T)": [-1.9, 0.7, 2.3]}}, "Si2H6": {"fastest_at_400_°C": "Si2H6 → SiH4 + SiH2", "doubts": ["Some of these results are doubtful; see the notes after them."], "log10 of the calculated channels' forward rate per second at 200, 300 and 400 °C": {"ωB97M-V": [-7.6, -3.8, -1.2], "PBE0-D3(BJ)": [-9.8, -5.4, -2.5], "r²SCAN-D4": [-9.9, -5.5, -2.6], "ωB97M(2)": [-8.0, -4.1, -1.5], "CCSD(T)": [-8.0, -4.1, -1.5]}, "notes_on_the_results": {"doubts": ["This molecule is one of the check's. At 327 °C and high pressure, ωB97M-V's rate for single molecules is 25 times too fast."]}}}}, "simulated_growth": {"about": "Simulated every 25 °C. Growth is the metal's atoms a nm² in the last cycle, and counts from 0.15. It's unlimited, as in chemical vapour deposition, if it's over 30 or if a dose of the precursor by itself still deposits over a quarter as much after 200 to 1,900 s of it, on the shared steps, which lack any traps or routes that this cycle's add. That deposit may then still be changing, by tenfold or more. What one reactant deposits otherwise is named at about that share, and etching is a net loss of the metal. Such rates assume an endless supply of gas. Self-limited growth needn't be saturated, since the cycle may clear the residues that stop a reactant by itself. A window is where growth is self-limited, the metal's share of the deposit is within 9 at.% of the film's, the precursor doesn't go on depositing with its residues, and no foreign solid is named. One is named only if it's favoured at the end of every dose (in unlimited growth, of the precursor's), among the elements and the incomplete set of compounds, nearly all binary, that were calculated. The face also has to hold over one atom a nm² of each of its foreign elements, even if only in whole ligands, so a solid may be favoured within a window too. Of several, the one that gains most for each of its atoms is named, though another may be more stable. Where the cycles swing, and no solid passes that test in all of them, one that passes it in over half of them is named. All four functionals put every checked deposition from a halide, a carbonyl or RuO4 too far uphill, by about half of its enthalpy's mean size, so a lack of growth, or etching, may be false even where they agree.", "doubt": "RhF4 or RhF5 leaves as fast as its vapour pressure in the model allows at 75 to 125 °C in rev-vdW-DF2; 150 to 225 °C in r²SCAN+rVV10; 125 to 200 °C in optB88-vdW. That rate is an upper bound, and the pressure can be several powers of ten off, so any etching, onset or end of growth there is unsure. Near or below the simulated amounts of F*, DFT's layers rebuild the face or react, so their saturation is unsure, and a real face may go on reacting.", "rev-vdW-DF2": {"outcomes": {"50 to 75 °C": "self-limited growth, with solid RhSi favoured", "100 to 650 °C": "self-limited growth"}, "°C": [100, 150, 200, 250, 300, 350, 400], "Rh in a cycle": [7.4, 4.0, 7.1, 8.2, 8.5, 8.7, 8.8], "Rh from the precursor alone": [0, 0, 0, 0, 0, 0, 0]}, "r²SCAN+rVV10": {"outcomes": {"50 °C": "no growth of Rh, with solid Rh3Si4 favoured", "75 °C": "no growth of Rh, with solid Si favoured", "100 to 150 °C": "self-limited growth, with solid RhSi favoured", "175 °C": "self-limited growth, with solid Si favoured", "200 to 650 °C": "self-limited growth"}, "°C": [100, 150, 200, 250, 300, 350, 400], "Rh in a cycle": [3.5, 3.8, 6.2, 8.7, 9.1, 9.2, 9.2], "Rh from the precursor alone": [0, 0, 0, 0, 0, 0, 0], "at_75_°C_where_the_cycles_give_no_growth": {"left_on_each_nm2": {"Si*": 16, "RhF5*": 3.5, "H*": 0.37, "RhF4*": 0.08}}}, "optB88-vdW": {"outcomes": {"50 to 100 °C": "self-limited growth, with solid RhSi favoured", "125 to 650 °C": "self-limited growth"}, "°C": [100, 150, 200, 250, 300, 350, 400], "Rh in a cycle": [4.6, 10, 7.7, 8.2, 8.4, 8.5, 8.6], "Rh from the precursor alone": [0, 0, 0, 0, 0, 0, 0]}, "RPBE": {"outcomes": {"50 °C": "no growth of Rh", "75 to 475 °C": "self-limited growth", "500 to 650 °C": "etching"}, "°C": [100, 150, 200, 250, 300, 350, 400], "Rh in a cycle": [1.5, 1.9, 3.1, 6.7, 7.9, 6.5, 6.2], "Rh from the precursor alone": [0, 0, 0, 0, 0, -1.6, -1.9], "at_50_°C_where_the_cycles_give_no_growth": {"left_on_each_nm2": {"Si*": 16}, "most_limiting_step": "RhF3* → RhF2* + F*, in the dose and purge of RhF6. Its barrier on the bare face is 0.57 eV. Made ten times faster both ways, it raises the growth a few cycles later from 0.12 to 0.89, the most of 30 tried that pile up no residue. Over the last 20 of 200 more cycles the mean growth is 0.89 with that haste, and 0.12 without."}}, "rev-vdW-DF2, if every adsorbate crowds every other": {"50 to 100 °C": "no growth of Rh, with solid Rh5Si3 favoured", "125 °C": "self-limited growth", "150 to 175 °C": "no growth of Rh, with solid Si favoured", "200 to 350 °C": "no growth of Rh, with solid RhF3 favoured", "375 to 650 °C": "no growth of Rh, with solid RhSi favoured"}, "rev-vdW-DF2, if a metal atom can join or leave the film with one halogen, as at a kink": {"50 °C": "self-limited growth, with solid RhSi favoured", "75 to 450 °C": "self-limited growth", "475 to 650 °C": "etching"}}, "one_simulated_cycle": {"about": "Cycle 3 of rev-vdW-DF2's simulation at 250 °C, on each nm². Only the largest amounts are given.", "doses": [{"dose": "RhF6", "gases_given_off_less_taken_up": {"RhF6(g)": -15, "SiF2(g)": 8.6, "SiF4(g)": 7.7, "RhF4(g)": 6.3, "RhF5(g)": 0.29}, "left_after_its_purge": {"F*": 14}}, {"dose": "Si2H6", "gases_given_off_less_taken_up": {"H2(g)": 26, "Si2H6(g)": -9.6, "HF(g)": 4.2, "SiF4(g)": 2.3, "SiHF3(g)": 0.32, "SiH4(g)": 0.19, "SiF2(g)": 0.1}, "left_after_its_purge": {"Si*": 16}}]}, "simulated_window_up_to_400_°C": {"rev-vdW-DF2": "100 to 400 °C", "r²SCAN+rVV10": "200 to 400 °C", "optB88-vdW": "125 to 400 °C", "RPBE": "75 to 400 °C", "agreement": "All have one, and share 200 to 400 °C.", "rev-vdW-DF2, if every adsorbate crowds every other": "125 °C", "rev-vdW-DF2, if the steps whose tops weren't found have no barrier": "100 to 400 °C", "rev-vdW-DF2, if a metal atom can join or leave the film with one halogen, as at a kink": "75 to 400 °C", "caveat": "Within rev-vdW-DF2's window, a long dose of the precursor by itself favours solid RhF3. It might go on decomposing on that solid, which the model can't show, so a real window may end far lower.", "solids_within_a_cycle": "At 250 °C rev-vdW-DF2 favours solid RhF3 after RhF6, by 0.69 eV an atom; and Rh3Si4 after Si2H6, by 1.55 eV an atom. The model keeps such atoms on top, for another dose to remove, so a real film may be less pure, or that solid.", "self-limited growth, without the window's other conditions": {"rev-vdW-DF2": "50 to 400 °C", "r²SCAN+rVV10": "100 to 400 °C", "optB88-vdW": "50 to 400 °C", "RPBE": "75 to 400 °C"}}}